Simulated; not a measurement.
{"formula": "VSbS4", "space_group": "C2/m", "property": "pair of antisites", "of": {"defect": "Sb and V on each other's sites", "charge": 0}, "method": {"name": "r²SCAN+rVV10 supercell, relaxed in a fixed cell", "program": "dft", "known_error": "It wasn't checked against measurement; in our tests larger cells changed it by up to 0.52 eV, and may change it by more where the two atoms aren't neighbours or leave their sites."}, "notes": ["Two nearby atoms of unlike elements, from among Sb and V, were exchanged in an antiferromagnetic supercell of 60 atoms that repeats every 11.1 Å, and all atoms were relaxed in the fixed cell.", "Only the neutral defect was calculated, though in a crystal with a gap a charged one may cost less.", "The values leave out spin–orbit coupling.", "The remaining notes are on the crystal's structure and ground state.", "Without a U, the gap in r²SCAN+rVV10 of a compound with moments on an open d shell can be several times too narrow.", "r²SCAN+rVV10 can choose the wrong magnetic order, or give one to a crystal that really has none."], "structure": {"cell": {"a": 13.086, "b": 3.503, "c": 6.252, "beta": 117.8}, "sites": [["V", "2a", 0, 0, 0], ["Sb", "2d", 0, 0.5, 0.5], ["S", "4i", 0.1236, 0, 0.8055], ["S", "4i", 0.3832, 0, 0.7258]], "relaxed_in": "r²SCAN+rVV10", "starting_structure": "a calculated one from the Alexandria database"}, "values": {"energy_to_exchange_two_nearby_atoms_eV": 0.67}, "ground_state": {"method": "r²SCAN+rVV10", "program": "dft", "energy_above_hull_meV_per_atom": 23, "magnetic_order": "antiferromagnetic"}, "notes_on_the_results": {"notes": ["The pair is Sb–V (3.58 Å), whose exchange takes 0.67 eV.", "The mean distance to the atoms that were nearest to each site goes from 2.53 to 2.42 Å with V on Sb's site (6 S, which end at 2.28 to 2.61 Å) and from 2.43 to 2.57 Å with Sb on V's site (6 S). The only distance that shortens by 0.4 Å or more, to under 3.6 Å, is V–V, from 3.58 to 3.17 Å.", "The exchanged atoms' moments: V −1.1 μB, against −1.5 on its own site. Each is counted in a sphere whose size follows the atom's shortest bond, so part of a change can come from that. It has a net moment of 2.00 μB. The crystal's gap in r²SCAN+rVV10 is 0.60 eV, and the swap leaves 1.0 electrons in it, about 0.3 eV above the valence band. Further filled levels lie up to about 0.1 eV above the valence band.", "A learned potential (PET-OMat) gave DFT its first guess, and found no other low minimum by pushing the atoms around this pair, leaving aside any in which it goes back."]}, "run_times": {"this_property": ["The learned potential PET-OMat, relaxations of a supercell with an antisite pair (60 atoms, 1 defect position): 28 s on 16 vCPUs (AMD EPYC).", "r²SCAN+rVV10 relaxation in a fixed cell, 2 runs (60 atoms, 8 k-points, spin-polarised): 1.9 min (6 steps) and 1.9 min (5 steps) on 16 vCPUs (Intel Xeon).", "r²SCAN+rVV10 single point, 4 runs (spin-polarised): from 9 s (12 atoms, 40 k-points) to 5.9 min (60 atoms, 48 k-points) on 16 vCPUs (Intel Xeon), summing to 8.0 min.", "Together these used 3.3 vCPU-hours.", "Its runs, timed or not, include those on the perfect crystal."]}}